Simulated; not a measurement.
{"formula": "NaBa2NpO6", "space_group": "C2/m", "property": "spin–orbit splittings at the band edges", "method": {"name": "r²SCAN with spin–orbit coupling", "program": "dft", "known_error": "In our tests on 11 semiconductors with no atom heavier than tellurium, r²SCAN's split-off energies were typically 5% under the measured ones (in Carrier and Wei, arXiv:cond-mat/0403409), while its gaps are usually too narrow, and its spin splittings have had only one test against measurement (Sakano et al., arXiv:1205.3005)."}, "notes": ["The bands, and so the gap, were made self-consistent with spin–orbit coupling, with no atom moved.", "The crystal has an inversion, which with time reversal keeps every level twofold, so no band's spins are split.", "Coordinates of k are in the reciprocal axes of the conventional cell.", "The remaining notes are on the crystal's structure and ground state.", "Where empty 5f levels set the gap, that in r²SCAN can be far narrower than a hybrid functional's, and we haven't tested it against measurement.", "With spin–orbit coupling a gap in r²SCAN is usually too narrow, so it needn't be nearer the real one than the gap without."], "values": {"r²SCAN_gap_without_the_coupling_eV": 1.31, "r²SCAN_gap_with_the_coupling_eV": 1.03, "valence_top_at": "zone-boundary point k = (0.5, 0.5, 0)", "conduction_bottom_at": "zone-boundary point k = (1, 0, 0)", "valence_spin_splitting_meV": 0, "valence_spin_splitting_coefficient_α_eV_Å": 0, "conduction_spin_splitting_meV": 0, "conduction_spin_splitting_coefficient_α_eV_Å": 0}, "structure": {"cell": {"a": 10.526, "b": 6.027, "c": 6.159, "beta": 125.59}, "sites": [["Na", "2a", 0, 0, 0], ["Ba", "4i", 0.2514, 0, 0.7461], ["Np", "2d", 0, 0.5, 0.5], ["O", "4i", 0.2713, 0, 0.1997], ["O", "8j", 0.0391, 0.267, 0.3111]], "relaxed_in": "r²SCAN", "starting_structure": "a calculated one from the Alexandria database"}, "ground_state": {"method": "r²SCAN", "program": "dft", "energy_above_hull_meV_per_atom": 0, "magnetic_order": "none"}, "notes_on_the_results": {"notes": ["Without the coupling, neither edge is a threefold level that lies clear of the other bands, so no split-off energy is given."]}, "run_times": {"this_property": ["r²SCAN+SOC single point with band energies (10 atoms, 4×4×4 k-mesh, with a search for the band edges over many further k-points): 2.1 min on 16 vCPUs (Intel Xeon)."]}}